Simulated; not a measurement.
{"material": "amorphous Al₀.₉Ca₀.₁O₁.₄₅ on 4H-SiC", "family": "amorphous insulators on GaN and silicon carbide", "design": {"channel": "4H-SiC", "host": "Al", "guest": "Ca", "share": 0.1, "nitrogen": 0}, "what": "one periodic stack of amorphous Al₀.₉Ca₀.₁O₁.₄₅ and 4H-SiC(0001), with two interfaces", "formula": "Al42Ca5C120H24O80Si120", "method": "Quenched from the melt with the learned potential PET-MAD, and partly relaxed in r²SCAN with the channel's inner planes held. The barriers use this stack's line-up, HSE06 edges for the channel, and dielectric-dependent PBE0 edges for the vibrating glass. The channel is two mirrored halves, whose backs are capped with hydrogen and face each other across a gap.", "check_against_measurements": {"summary": "Barriers for holes were compared with 18 photoemission values from three groups, mostly of simple oxides on GaN. A change of insulator within one group's values was 0.63 eV off, against 1.03 eV for predicting no change, but among the metal oxides alone it was hardly better than predicting no change. Barriers for electrons failed the same check (1.6 eV off, no better than no change), and oxynitrides, the interface's own dipole and the other properties are unchecked.", "properties": {"barrier for holes": {"bar": "missed, with an error in a change of 0.63 eV, where 0.5 was allowed and predicting no change gives 1.03", "least_change_taken_as_resolved": "0.65 eV"}}, "failed": {"barrier for electrons": "an error in a change of 1.63 eV, against a bar of 0.50 and 1.60 for predicting no change"}}, "known_limit": "Against 12 measured cases on GaN and SiC, ten of this method's conduction edges were within about 0.8 eV, as often high as low. MgO's was about 3 eV too low, and that of an oxide of Al and Ti 1.5 eV too high. So a change in the barrier for electrons between insulators was no better than predicting none.", "caveats": ["By our own rule, a cell is partly crystallised if its cations' strongest Bragg peak is over half a perfect crystal's. Glassy ones have 0.15 to 0.4 of it, and some lie between.", "The hybrid's gaps of these glasses can miss those of real films by about 2 eV either way. Silica's is 9.9 eV against a measured 8.9 (Afanas'ev and Stesmans, 2000), and MgO's barriers on GaN are 2.3 eV for holes and 0.1 for electrons, against a measured 1.2 and 2.8 (Supardan and colleagues, 2019)."], "against_photoemission": "This very pair wasn't compared. In the check's Al₂O₃ on 4H-SiC, the insulator's conduction edge over the channel's valence edge is 0.82 eV below one group's measured value, and the barrier for holes is 0.71 eV above one group's measured value. This design may miss by another amount.", "quench_ps": 13.8, "partly_crystallised": false, "strongest_bragg_peak_of_the_cations": 0.238, "barriers_ev": {"electrons": 0.666, "holes": 3.275}, "r2scan_gap_at_one_k_point_ev": 3.026, "largest_force_left_ev_angstrom": 0.123, "structure_from_learned_potential": {"lattice_angstrom": [[9.228, 5.328, 0.0], [-9.228, 5.328, 0.0], [0.0, 0.0, 44.501]], "sites_fractional": [["Si", 0.0007, 0.5026, 0.6176], ["Si", 0.1695, 0.8405, 0.6149], ["Si", 0.0016, 0.0016, 0.6171], ["Si", 0.1613, 0.3376, 0.6167], ["Si", 0.3308, 0.6735, 0.6179], ["Si", 0.3351, 0.1751, 0.6144], ["Si", 0.5017, 0.5046, 0.6149], ["Si", 0.6659, 0.8321, 0.6177], ["Si", 0.502, 0.0087, 0.616], ["Si", 0.6689, 0.3365, 0.6145], ["Si", 0.8354, 0.6716, 0.6165], ["Si", 0.8319, 0.1694, 0.6151], ["C", 0.1644, 0.6699, 0.6022], ["C", 0.3352, 0.0064, 0.6013], ["C", 0.1659, 0.1715, 0.6024], ["C", 0.3321, 0.5044, 0.6033], ["C", 0.5008, 0.8387, 0.6034], ["C", 0.5024, 0.3379, 0.6008], ["C", 0.6685, 0.6693, 0.6014], ["C", 0.8337, 0.0017, 0.6032], ["C", 0.6675, 0.1701, 0.6008], ["C", 0.8354, 0.504, 0.6027], ["C", 0.001, 0.8366, 0.6016], ["C", 0.9978, 0.3368, 0.6014], ["Si", 0.1659, 0.6667, 0.5596], ["Si", 0.3337, 0.0008, 0.559], ["Si", 0.1661, 0.1674, 0.5595], ["Si", 0.3329, 0.5009, 0.56], ["Si", 0.5001, 0.8341, 0.5602], ["Si", 0.5005, 0.3342, 0.5587], ["Si", 0.6672, 0.6673, 0.5593], ["Si", 0.8333, 0.9999, 0.56], ["Si", 0.6667, 0.1669, 0.5588], ["Si", 0.8341, 0.501, 0.5596], ["Si", 0.9998, 0.8337, 0.5593], ["Si", 0.9997, 0.3342, 0.5592], ["C", 0.1667, 0.5, 0.5452], ["C", 0.3333, 0.8333, 0.5452], ["C", 0.1667, 1.0, 0.5452], ["C", 0.3333, 0.3333, 0.5452], ["C", 0.5, 0.6667, 0.5452], ["C", 0.5, 0.1667, 0.5452], ["C", 0.6667, 0.5, 0.5452], ["C", 0.8333, 0.8333, 0.5452], ["C", 0.6667, 1.0, 0.5452], ["C", 0.8333, 0.3333, 0.5452], ["C", 0.0, 0.6667, 0.5452], ["C", 0.0, 0.1667, 0.5452], ["Si", 0.1667, 0.5, 0.5026], ["Si", 0.3333, 0.8333, 0.5026], ["Si", 0.1667, 1.0, 0.5026], ["Si", 0.3333, 0.3333, 0.5026], ["Si", 0.5, 0.6667, 0.5026], ["Si", 0.5, 0.1667, 0.5026], ["Si", 0.6667, 0.5, 0.5026], ["Si", 0.8333, 0.8333, 0.5026], ["Si", 0.6667, 1.0, 0.5026], ["Si", 0.8333, 0.3333, 0.5026], ["Si", 0.0, 0.6667, 0.5026], ["Si", 0.0, 0.1667, 0.5026], ["C", 0.1667, 0.6667, 0.4885], ["C", 0.3333, 0.0, 0.4885], ["C", 0.1667, 0.1667, 0.4885], ["C", 0.3333, 0.5, 0.4885], ["C", 0.5, 0.8333, 0.4885], ["C", 0.5, 0.3333, 0.4885], ["C", 0.6667, 0.6667, 0.4885], ["C", 0.8333, 0.0, 0.4885], ["C", 0.6667, 0.1667, 0.4885], ["C", 0.8333, 0.5, 0.4885], ["C", 0.0, 0.8333, 0.4885], ["C", 0.0, 0.3333, 0.4885], ["Si", 0.1667, 0.6667, 0.4461], ["Si", 0.3333, 0.0, 0.4461], ["Si", 0.1667, 0.1667, 0.4461], ["Si", 0.3333, 0.5, 0.4461], ["Si", 0.5, 0.8333, 0.4461], ["Si", 0.5, 0.3333, 0.4461], ["Si", 0.6667, 0.6667, 0.4461], ["Si", 0.8333, 0.0, 0.4461], ["Si", 0.6667, 0.1667, 0.4461], ["Si", 0.8333, 0.5, 0.4461], ["Si", 0.0, 0.8333, 0.4461], ["Si", 0.0, 0.3333, 0.4461], ["C", 1.0, 0.5, 0.432], ["C", 0.1667, 0.8333, 0.432], ["C", 0.0, 0.0, 0.432], ["C", 0.1667, 0.3333, 0.432], ["C", 0.3333, 0.6667, 0.432], ["C", 0.3333, 0.1667, 0.432], ["C", 0.5, 0.5, 0.432], ["C", 0.6667, 0.8333, 0.432], ["C", 0.5, 1.0, 0.432], ["C", 0.6667, 0.3333, 0.432], ["C", 0.8333, 0.6667, 0.432], ["C", 0.8333, 0.1667, 0.432], ["Si", 1.0, 0.5, 0.3895], ["Si", 0.1667, 0.8333, 0.3895], ["Si", 0.0, 0.0, 0.3895], ["Si", 0.1667, 0.3333, 0.3895], ["Si", 0.3333, 0.6667, 0.3895], ["Si", 0.3333, 0.1667, 0.3895], ["Si", 0.5, 0.5, 0.3895], ["Si", 0.6667, 0.8333, 0.3895], ["Si", 0.5, 1.0, 0.3895], ["Si", 0.6667, 0.3333, 0.3895], ["Si", 0.8333, 0.6667, 0.3895], ["Si", 0.8333, 0.1667, 0.3895], ["C", 0.1667, 0.6667, 0.3753], ["C", 0.3333, 0.0, 0.3753], ["C", 0.1667, 0.1667, 0.3753], ["C", 0.3333, 0.5, 0.3753], ["C", 0.5, 0.8333, 0.3753], ["C", 0.5, 0.3333, 0.3753], ["C", 0.6667, 0.6667, 0.3753], ["C", 0.8333, 0.0, 0.3753], ["C", 0.6667, 0.1667, 0.3753], ["C", 0.8333, 0.5, 0.3753], ["C", 0.0, 0.8333, 0.3753], ["C", 0.0, 0.3333, 0.3753], ["H", 0.1667, 0.6667, 0.3513], ["H", 0.3333, 0.0, 0.3513], ["H", 0.1667, 0.1667, 0.3513], ["H", 0.3333, 0.5, 0.3513], ["H", 0.5, 0.8333, 0.3513], ["H", 0.5, 0.3333, 0.3513], ["H", 0.6667, 0.6667, 0.3513], ["H", 0.8333, 0.0, 0.3513], ["H", 0.6667, 0.1667, 0.3513], ["H", 0.8333, 0.5, 0.3513], ["H", 0.0, 0.8333, 0.3513], ["H", 0.0, 0.3333, 0.3513], ["Si", 0.0019, 0.5058, 0.9989], ["Si", 0.1676, 0.8366, 0.9991], ["Si", 0.0034, 0.0017, 0.9977], ["Si", 0.1683, 0.3334, 0.0005], ["Si", 0.335, 0.6698, 0.0007], ["Si", 0.334, 0.1708, 0.0011], ["Si", 0.4975, 0.5027, 0.0004], ["Si", 0.6667, 0.8381, 0.0019], ["Si", 0.4976, 0.0002, 0.0014], ["Si", 0.666, 0.3349, 0.999], ["Si", 0.8267, 0.6632, 0.0], ["Si", 0.8398, 0.169, 0.9983], ["C", 0.1685, 0.6711, 0.0137], ["C", 0.3323, 0.0025, 0.0147], ["C", 0.1658, 0.1661, 0.0144], ["C", 0.3317, 0.5014, 0.0145], ["C", 0.4995, 0.8362, 0.0154], ["C", 0.5019, 0.3374, 0.0141], ["C", 0.6639, 0.6686, 0.0146], ["C", 0.8377, 0.0025, 0.0135], ["C", 0.6691, 0.1681, 0.0124], ["C", 0.832, 0.4992, 0.0137], ["C", 0.9986, 0.8332, 0.0121], ["C", 0.002, 0.3371, 0.0131], ["Si", 0.1669, 0.6675, 0.0563], ["Si", 0.3328, 0.0, 0.0569], ["Si", 0.166, 0.166, 0.0567], ["Si", 0.3328, 0.5001, 0.0568], ["Si", 0.4997, 0.8338, 0.0573], ["Si", 0.5007, 0.3343, 0.0566], ["Si", 0.6661, 0.6667, 0.0568], ["Si", 0.8349, 0.0008, 0.0563], ["Si", 0.6676, 0.1672, 0.056], ["Si", 0.8328, 0.4994, 0.0563], ["Si", 0.9999, 0.8337, 0.0558], ["Si", 0.0002, 0.3341, 0.056], ["C", 0.1667, 0.5, 0.0706], ["C", 0.3333, 0.8333, 0.0706], ["C", 0.1667, 1.0, 0.0706], ["C", 0.3333, 0.3333, 0.0706], ["C", 0.5, 0.6667, 0.0706], ["C", 0.5, 0.1667, 0.0706], ["C", 0.6667, 0.5, 0.0706], ["C", 0.8333, 0.8333, 0.0706], ["C", 0.6667, 1.0, 0.0706], ["C", 0.8333, 0.3333, 0.0706], ["C", 0.0, 0.6667, 0.0706], ["C", 0.0, 0.1667, 0.0706], ["Si", 0.1667, 0.5, 0.1132], ["Si", 0.3333, 0.8333, 0.1132], ["Si", 0.1667, 1.0, 0.1132], ["Si", 0.3333, 0.3333, 0.1132], ["Si", 0.5, 0.6667, 0.1132], ["Si", 0.5, 0.1667, 0.1132], ["Si", 0.6667, 0.5, 0.1132], ["Si", 0.8333, 0.8333, 0.1132], ["Si", 0.6667, 1.0, 0.1132], ["Si", 0.8333, 0.3333, 0.1132], ["Si", 0.0, 0.6667, 0.1132], ["Si", 0.0, 0.1667, 0.1132], ["C", 0.1667, 0.6667, 0.1273], ["C", 0.3333, 0.0, 0.1273], ["C", 0.1667, 0.1667, 0.1273], ["C", 0.3333, 0.5, 0.1273], ["C", 0.5, 0.8333, 0.1273], ["C", 0.5, 0.3333, 0.1273], ["C", 0.6667, 0.6667, 0.1273], ["C", 0.8333, 0.0, 0.1273], ["C", 0.6667, 0.1667, 0.1273], ["C", 0.8333, 0.5, 0.1273], ["C", 0.0, 0.8333, 0.1273], ["C", 0.0, 0.3333, 0.1273], ["Si", 0.1667, 0.6667, 0.1698], ["Si", 0.3333, 0.0, 0.1698], ["Si", 0.1667, 0.1667, 0.1698], ["Si", 0.3333, 0.5, 0.1698], ["Si", 0.5, 0.8333, 0.1698], ["Si", 0.5, 0.3333, 0.1698], ["Si", 0.6667, 0.6667, 0.1698], ["Si", 0.8333, 0.0, 0.1698], ["Si", 0.6667, 0.1667, 0.1698], ["Si", 0.8333, 0.5, 0.1698], ["Si", 0.0, 0.8333, 0.1698], ["Si", 0.0, 0.3333, 0.1698], ["C", 1.0, 0.5, 0.1838], ["C", 0.1667, 0.8333, 0.1838], ["C", 0.0, 0.0, 0.1838], ["C", 0.1667, 0.3333, 0.1838], ["C", 0.3333, 0.6667, 0.1838], ["C", 0.3333, 0.1667, 0.1838], ["C", 0.5, 0.5, 0.1838], ["C", 0.6667, 0.8333, 0.1838], ["C", 0.5, 1.0, 0.1838], ["C", 0.6667, 0.3333, 0.1838], ["C", 0.8333, 0.6667, 0.1838], ["C", 0.8333, 0.1667, 0.1838], ["Si", 1.0, 0.5, 0.2263], ["Si", 0.1667, 0.8333, 0.2263], ["Si", 0.0, 0.0, 0.2263], ["Si", 0.1667, 0.3333, 0.2263], ["Si", 0.3333, 0.6667, 0.2263], ["Si", 0.3333, 0.1667, 0.2263], ["Si", 0.5, 0.5, 0.2263], ["Si", 0.6667, 0.8333, 0.2263], ["Si", 0.5, 1.0, 0.2263], ["Si", 0.6667, 0.3333, 0.2263], ["Si", 0.8333, 0.6667, 0.2263], ["Si", 0.8333, 0.1667, 0.2263], ["C", 0.1667, 0.6667, 0.2405], ["C", 0.3333, 0.0, 0.2405], ["C", 0.1667, 0.1667, 0.2405], ["C", 0.3333, 0.5, 0.2405], ["C", 0.5, 0.8333, 0.2405], ["C", 0.5, 0.3333, 0.2405], ["C", 0.6667, 0.6667, 0.2405], ["C", 0.8333, 0.0, 0.2405], ["C", 0.6667, 0.1667, 0.2405], ["C", 0.8333, 0.5, 0.2405], ["C", 0.0, 0.8333, 0.2405], ["C", 0.0, 0.3333, 0.2405], ["H", 0.1667, 0.6667, 0.2645], ["H", 0.3333, 0.0, 0.2645], ["H", 0.1667, 0.1667, 0.2645], ["H", 0.3333, 0.5, 0.2645], ["H", 0.5, 0.8333, 0.2645], ["H", 0.5, 0.3333, 0.2645], ["H", 0.6667, 0.6667, 0.2645], ["H", 0.8333, 0.0, 0.2645], ["H", 0.6667, 0.1667, 0.2645], ["H", 0.8333, 0.5, 0.2645], ["H", 0.0, 0.8333, 0.2645], ["H", 0.0, 0.3333, 0.2645], ["O", 0.1835, 0.8629, 0.6521], ["O", 0.8205, 0.31, 0.6995], ["O", 0.3232, 0.0032, 0.9186], ["O", 0.2491, 0.4736, 0.8058], ["O", 0.9926, 0.499, 0.8056], ["Ca", 0.8288, 0.6532, 0.857], ["Al", 0.558, 0.1971, 0.8367], ["Al", 0.4258, 0.5118, 0.8254], ["O", 0.8305, 0.2285, 0.7693], ["O", 0.478, 0.1995, 0.6961], ["O", 0.3359, 0.4132, 0.8598], ["O", 0.5883, 0.1958, 0.9116], ["Al", 0.4989, 0.4457, 0.8831], ["Al", 0.6459, 0.7889, 0.8403], ["O", 0.8497, 0.8053, 0.7001], ["Ca", 0.3282, 0.6407, 0.8858], ["O", 0.4542, 0.9136, 0.8026], ["Al", 0.0763, 0.7605, 0.7391], ["O", 0.2284, 0.6048, 0.7119], ["O", 0.9277, 0.718, 0.8088], ["O", 0.5293, 0.6877, 0.8077], ["O", 0.59, 0.592, 0.8522], ["O", 0.8436, 0.6816, 0.6537], ["Al", 0.6935, 0.9222, 0.9282], ["O", 0.071, 0.7343, 0.6993], ["O", 0.5054, 0.8118, 0.8565], ["O", 0.2049, 0.6986, 0.9158], ["O", 0.3438, 0.1801, 0.9644], ["O", 0.8513, 0.0596, 0.9101], ["O", 0.4801, 0.5079, 0.9635], ["Al", 0.1111, 0.771, 0.804], ["Al", 0.0056, 0.167, 0.9396], ["Al", 0.5272, 0.3541, 0.6706], ["Al", 0.4882, 0.9466, 0.7251], ["O", 0.6338, 0.4999, 0.6976], ["Al", 0.6739, 0.6843, 0.678], ["O", 0.4822, 0.8087, 0.7492], ["O", 0.8004, 0.6417, 0.9645], ["Al", 0.3865, 0.6363, 0.7275], ["O", 0.7121, 0.6724, 0.7565], ["O", 0.8862, 0.4376, 0.9091], ["Al", 0.404, 0.1851, 0.7322], ["O", 0.6447, 0.3172, 0.9613], ["Al", 0.7864, 0.6739, 0.9275], ["Ca", 0.8648, 0.2666, 0.8751], ["O", 0.2636, 0.1876, 0.7543], ["Al", 0.9774, 0.3271, 0.6745], ["O", 0.4335, 0.0368, 0.8575], ["Al", 0.8245, 0.6178, 0.777], ["O", 0.7424, 0.2526, 0.832], ["O", 0.7286, 0.9475, 0.8037], ["Al", 0.5376, 0.3381, 0.785], ["Al", 0.8317, 0.1744, 0.7262], ["O", 0.1308, 0.3305, 0.653], ["Al", 0.264, 0.3525, 0.7767], ["O", 0.5379, 0.359, 0.7465], ["Al", 0.4691, 0.1438, 0.9452], ["Ca", 0.1538, 0.1875, 0.6861], ["O", 0.5014, 0.8363, 0.9208], ["Al", 0.1413, 0.5287, 0.8253], ["O", 0.4875, 0.1702, 0.8002], ["O", 0.5253, 0.3038, 0.8618], ["O", 0.3511, 0.1917, 0.6518], ["O", 0.4793, 0.9984, 0.964], ["Al", 0.505, 0.6718, 0.9417], ["O", 0.0016, 0.1665, 0.858], ["O", 0.3133, 0.6824, 0.6534], ["Al", 0.6711, 0.1731, 0.6757], ["Al", 0.554, 0.8365, 0.7864], ["O", 0.0137, 0.9939, 0.6536], ["Al", 0.4003, 0.8741, 0.8402], ["O", 0.8156, 0.8585, 0.8584], ["O", 0.1377, 0.2888, 0.9114], ["O", 0.1997, 0.9746, 0.8019], ["O", 0.6643, 0.3297, 0.6524], ["O", 0.822, 0.1816, 0.6523], ["Al", 0.5633, 0.5326, 0.7324], ["O", 0.0741, 0.0003, 0.8991], ["O", 0.0183, 0.0123, 0.9594], ["Al", 0.0253, 0.5967, 0.9273], ["O", 0.4159, 0.3802, 0.8003], ["Al", 0.3149, 0.3606, 0.9343], ["O", 0.4146, 0.5317, 0.9133], ["O", 0.6523, 0.8396, 0.9655], ["O", 0.0095, 0.8887, 0.7525], ["O", 0.7215, 0.4413, 0.7935], ["O", 0.999, 0.4912, 0.655], ["Al", 0.8347, 0.8469, 0.7371], ["Al", 0.12, 0.9224, 0.9285], ["Al", 0.2263, 0.7163, 0.6834], ["O", 0.3735, 0.4848, 0.7475], ["O", 0.6631, 0.8097, 0.6534], ["O", 0.9983, 0.2346, 0.7069], ["O", 0.0044, 0.5213, 0.963], ["Al", 0.8264, 0.3492, 0.7978], ["O", 0.1113, 0.4559, 0.8619], ["Al", 0.4258, 0.1491, 0.8891], ["O", 0.354, 0.686, 0.9638], ["Al", 0.7116, 0.3756, 0.923], ["Ca", 0.8571, 0.5296, 0.6951], ["O", 0.69, 0.7582, 0.9186], ["Al", 0.8672, 0.0887, 0.7823], ["Al", 0.024, 0.8601, 0.6781], ["O", 0.9708, 0.7323, 0.9179], ["O", 0.3945, 0.2838, 0.9093], ["O", 0.1918, 0.0123, 0.6987], ["Al", 0.1213, 0.0428, 0.7752], ["O", 0.1796, 0.8464, 0.9617], ["O", 0.5072, 0.0436, 0.6527], ["Al", 0.3441, 0.8348, 0.9393], ["O", 0.5146, 0.4979, 0.6517], ["O", 0.8265, 0.0051, 0.746], ["Al", 0.3382, 0.0251, 0.6751], ["O", 0.9195, 0.5986, 0.7476], ["Al", 0.9391, 0.0089, 0.8794], ["Al", 0.3616, 0.9893, 0.7836], ["O", 0.1724, 0.3163, 0.9635], ["O", 0.5469, 0.6662, 0.7088], ["O", 0.4338, 0.0507, 0.7477], ["O", 0.6793, 0.5102, 0.9062], ["O", 0.0607, 0.1646, 0.7864], ["O", 0.2025, 0.7968, 0.7685], ["O", 0.2133, 0.7296, 0.8325], ["Al", 0.1552, 0.3176, 0.8715], ["O", 0.655, 0.0586, 0.7087], ["O", 0.3596, 0.8907, 0.6972], ["O", 0.8606, 0.1634, 0.9619]]}, "structure_after_r2scan": {"lattice_angstrom": [[9.228, 5.328, 0.0], [-9.228, 5.328, 0.0], [0.0, 0.0, 44.501]], "sites_fractional": [["Si", 0.0006, 0.4979, 0.6176], ["Si", 0.1707, 0.8381, 0.615], ["Si", 0.0008, 0.9959, 0.6171], ["Si", 0.1609, 0.3327, 0.6169], ["Si", 0.3305, 0.6689, 0.6178], ["Si", 0.3369, 0.1712, 0.6147], ["Si", 0.5024, 0.5002, 0.6149], ["Si", 0.6651, 0.826, 0.6179], ["Si", 0.5031, 0.0038, 0.6153], ["Si", 0.6703, 0.3327, 0.6139], ["Si", 0.8362, 0.6651, 0.6149], ["Si", 0.8309, 0.1651, 0.6154], ["C", 0.1646, 0.667, 0.6024], ["C", 0.336, 0.0031, 0.6013], ["C", 0.1663, 0.1669, 0.603], ["C", 0.3324, 0.5004, 0.6036], ["C", 0.5009, 0.8337, 0.6033], ["C", 0.5027, 0.3343, 0.6007], ["C", 0.6689, 0.6651, 0.6012], ["C", 0.8332, 0.9974, 0.6037], ["C", 0.6678, 0.1662, 0.6004], ["C", 0.8362, 0.4992, 0.6018], ["C", 0.0018, 0.8332, 0.6013], ["C", 0.9979, 0.3326, 0.6015], ["Si", 0.1657, 0.6663, 0.5598], ["Si", 0.3338, 0.0004, 0.559], ["Si", 0.1661, 0.1666, 0.5598], ["Si", 0.3329, 0.5002, 0.5601], ["Si", 0.5002, 0.8332, 0.5601], ["Si", 0.5005, 0.3335, 0.5587], ["Si", 0.667, 0.6665, 0.5592], ["Si", 0.8332, 0.9992, 0.5602], ["Si", 0.6669, 0.1664, 0.5587], ["Si", 0.8343, 0.4999, 0.5592], ["Si", 0.0002, 0.8333, 0.5591], ["Si", 0.9995, 0.3335, 0.5594], ["C", 0.1667, 0.5, 0.5452], ["C", 0.3333, 0.8333, 0.5452], ["C", 0.1667, 1.0, 0.5452], ["C", 0.3333, 0.3333, 0.5452], ["C", 0.5, 0.6667, 0.5452], ["C", 0.5, 0.1667, 0.5452], ["C", 0.6667, 0.5, 0.5452], ["C", 0.8333, 0.8333, 0.5452], ["C", 0.6667, 1.0, 0.5452], ["C", 0.8333, 0.3333, 0.5452], ["C", 0.0, 0.6667, 0.5452], ["C", 0.0, 0.1667, 0.5452], ["Si", 0.1667, 0.5, 0.5026], ["Si", 0.3333, 0.8333, 0.5026], ["Si", 0.1667, 1.0, 0.5026], ["Si", 0.3333, 0.3333, 0.5026], ["Si", 0.5, 0.6667, 0.5026], ["Si", 0.5, 0.1667, 0.5026], ["Si", 0.6667, 0.5, 0.5026], ["Si", 0.8333, 0.8333, 0.5026], ["Si", 0.6667, 1.0, 0.5026], ["Si", 0.8333, 0.3333, 0.5026], ["Si", 0.0, 0.6667, 0.5026], ["Si", 0.0, 0.1667, 0.5026], ["C", 0.1667, 0.6667, 0.4885], ["C", 0.3333, 0.0, 0.4885], ["C", 0.1667, 0.1667, 0.4885], ["C", 0.3333, 0.5, 0.4885], ["C", 0.5, 0.8333, 0.4885], ["C", 0.5, 0.3333, 0.4885], ["C", 0.6667, 0.6667, 0.4885], ["C", 0.8333, 0.0, 0.4885], ["C", 0.6667, 0.1667, 0.4885], ["C", 0.8333, 0.5, 0.4885], ["C", 0.0, 0.8333, 0.4885], ["C", 0.0, 0.3333, 0.4885], ["Si", 0.1667, 0.6667, 0.4461], ["Si", 0.3333, 0.0, 0.4461], ["Si", 0.1667, 0.1667, 0.4461], ["Si", 0.3333, 0.5, 0.4461], ["Si", 0.5, 0.8333, 0.4461], ["Si", 0.5, 0.3333, 0.4461], ["Si", 0.6667, 0.6667, 0.4461], ["Si", 0.8333, 0.0, 0.4461], ["Si", 0.6667, 0.1667, 0.4461], ["Si", 0.8333, 0.5, 0.4461], ["Si", 0.0, 0.8333, 0.4461], ["Si", 0.0, 0.3333, 0.4461], ["C", 1.0, 0.5, 0.432], ["C", 0.1667, 0.8333, 0.432], ["C", 0.0, 0.0, 0.432], ["C", 0.1667, 0.3333, 0.432], ["C", 0.3333, 0.6667, 0.432], ["C", 0.3333, 0.1667, 0.432], ["C", 0.5, 0.5, 0.432], ["C", 0.6667, 0.8333, 0.432], ["C", 0.5, 1.0, 0.432], ["C", 0.6667, 0.3333, 0.432], ["C", 0.8333, 0.6667, 0.432], ["C", 0.8333, 0.1667, 0.432], ["Si", 1.0, 0.5, 0.3895], ["Si", 0.1667, 0.8333, 0.3895], ["Si", 0.0, 0.0, 0.3895], ["Si", 0.1667, 0.3333, 0.3895], ["Si", 0.3333, 0.6667, 0.3895], ["Si", 0.3333, 0.1667, 0.3895], ["Si", 0.5, 0.5, 0.3895], ["Si", 0.6667, 0.8333, 0.3895], ["Si", 0.5, 1.0, 0.3895], ["Si", 0.6667, 0.3333, 0.3895], ["Si", 0.8333, 0.6667, 0.3895], ["Si", 0.8333, 0.1667, 0.3895], ["C", 0.1667, 0.6667, 0.3753], ["C", 0.3333, 0.0, 0.3753], ["C", 0.1667, 0.1667, 0.3753], ["C", 0.3333, 0.5, 0.3753], ["C", 0.5, 0.8333, 0.3753], ["C", 0.5, 0.3333, 0.3753], ["C", 0.6667, 0.6667, 0.3753], ["C", 0.8333, 0.0, 0.3753], ["C", 0.6667, 0.1667, 0.3753], ["C", 0.8333, 0.5, 0.3753], ["C", 0.0, 0.8333, 0.3753], ["C", 0.0, 0.3333, 0.3753], ["H", 0.1667, 0.6667, 0.3513], ["H", 0.3333, 0.0, 0.3513], ["H", 0.1667, 0.1667, 0.3513], ["H", 0.3333, 0.5, 0.3513], ["H", 0.5, 0.8333, 0.3513], ["H", 0.5, 0.3333, 0.3513], ["H", 0.6667, 0.6667, 0.3513], ["H", 0.8333, 0.0, 0.3513], ["H", 0.6667, 0.1667, 0.3513], ["H", 0.8333, 0.5, 0.3513], ["H", 0.0, 0.8333, 0.3513], ["H", 0.0, 0.3333, 0.3513], ["Si", 0.0005, 0.5016, 0.999], ["Si", 0.1652, 0.8335, 0.9981], ["Si", 0.9992, 0.0, 0.9985], ["Si", 0.1672, 0.3319, 0.0005], ["Si", 0.3334, 0.6661, 0.0006], ["Si", 0.331, 0.1686, 0.001], ["Si", 0.4982, 0.4999, 0.0012], ["Si", 0.6657, 0.8348, 0.0015], ["Si", 0.4966, 0.9982, 0.001], ["Si", 0.6642, 0.3312, 0.9988], ["Si", 0.8276, 0.6623, 0.0002], ["Si", 0.8379, 0.1673, 0.9981], ["C", 0.167, 0.6684, 0.0133], ["C", 0.3306, 0.0003, 0.014], ["C", 0.1647, 0.165, 0.0146], ["C", 0.3316, 0.4995, 0.0146], ["C", 0.4983, 0.8338, 0.0149], ["C", 0.5005, 0.3338, 0.0141], ["C", 0.6645, 0.6669, 0.0148], ["C", 0.8338, 0.0004, 0.0138], ["C", 0.6676, 0.1658, 0.0124], ["C", 0.8311, 0.4967, 0.0134], ["C", 0.9981, 0.8318, 0.0123], ["C", 0.001, 0.3348, 0.0133], ["Si", 0.1667, 0.6671, 0.0561], ["Si", 0.3321, 0.9996, 0.0565], ["Si", 0.166, 0.1659, 0.0567], ["Si", 0.3326, 0.4998, 0.0568], ["Si", 0.4995, 0.8335, 0.0569], ["Si", 0.5005, 0.3336, 0.0566], ["Si", 0.6663, 0.6666, 0.0568], ["Si", 0.8337, 0.0003, 0.0563], ["Si", 0.6674, 0.1667, 0.0559], ["Si", 0.8325, 0.4987, 0.0561], ["Si", 1.0, 0.8333, 0.0557], ["Si", 0.0001, 0.3335, 0.056], ["C", 0.1667, 0.5, 0.0706], ["C", 0.3333, 0.8333, 0.0706], ["C", 0.1667, 1.0, 0.0706], ["C", 0.3333, 0.3333, 0.0706], ["C", 0.5, 0.6667, 0.0706], ["C", 0.5, 0.1667, 0.0706], ["C", 0.6667, 0.5, 0.0706], ["C", 0.8333, 0.8333, 0.0706], ["C", 0.6667, 1.0, 0.0706], ["C", 0.8333, 0.3333, 0.0706], ["C", 0.0, 0.6667, 0.0706], ["C", 0.0, 0.1667, 0.0706], ["Si", 0.1667, 0.5, 0.1132], ["Si", 0.3333, 0.8333, 0.1132], ["Si", 0.1667, 1.0, 0.1132], ["Si", 0.3333, 0.3333, 0.1132], ["Si", 0.5, 0.6667, 0.1132], ["Si", 0.5, 0.1667, 0.1132], ["Si", 0.6667, 0.5, 0.1132], ["Si", 0.8333, 0.8333, 0.1132], ["Si", 0.6667, 1.0, 0.1132], ["Si", 0.8333, 0.3333, 0.1132], ["Si", 0.0, 0.6667, 0.1132], ["Si", 0.0, 0.1667, 0.1132], ["C", 0.1667, 0.6667, 0.1273], ["C", 0.3333, 0.0, 0.1273], ["C", 0.1667, 0.1667, 0.1273], ["C", 0.3333, 0.5, 0.1273], ["C", 0.5, 0.8333, 0.1273], ["C", 0.5, 0.3333, 0.1273], ["C", 0.6667, 0.6667, 0.1273], ["C", 0.8333, 0.0, 0.1273], ["C", 0.6667, 0.1667, 0.1273], ["C", 0.8333, 0.5, 0.1273], ["C", 0.0, 0.8333, 0.1273], ["C", 0.0, 0.3333, 0.1273], ["Si", 0.1667, 0.6667, 0.1698], ["Si", 0.3333, 0.0, 0.1698], ["Si", 0.1667, 0.1667, 0.1698], ["Si", 0.3333, 0.5, 0.1698], ["Si", 0.5, 0.8333, 0.1698], ["Si", 0.5, 0.3333, 0.1698], ["Si", 0.6667, 0.6667, 0.1698], ["Si", 0.8333, 0.0, 0.1698], ["Si", 0.6667, 0.1667, 0.1698], ["Si", 0.8333, 0.5, 0.1698], ["Si", 0.0, 0.8333, 0.1698], ["Si", 0.0, 0.3333, 0.1698], ["C", 1.0, 0.5, 0.1838], ["C", 0.1667, 0.8333, 0.1838], ["C", 0.0, 0.0, 0.1838], ["C", 0.1667, 0.3333, 0.1838], ["C", 0.3333, 0.6667, 0.1838], ["C", 0.3333, 0.1667, 0.1838], ["C", 0.5, 0.5, 0.1838], ["C", 0.6667, 0.8333, 0.1838], ["C", 0.5, 1.0, 0.1838], ["C", 0.6667, 0.3333, 0.1838], ["C", 0.8333, 0.6667, 0.1838], ["C", 0.8333, 0.1667, 0.1838], ["Si", 1.0, 0.5, 0.2263], ["Si", 0.1667, 0.8333, 0.2263], ["Si", 0.0, 0.0, 0.2263], ["Si", 0.1667, 0.3333, 0.2263], ["Si", 0.3333, 0.6667, 0.2263], ["Si", 0.3333, 0.1667, 0.2263], ["Si", 0.5, 0.5, 0.2263], ["Si", 0.6667, 0.8333, 0.2263], ["Si", 0.5, 1.0, 0.2263], ["Si", 0.6667, 0.3333, 0.2263], ["Si", 0.8333, 0.6667, 0.2263], ["Si", 0.8333, 0.1667, 0.2263], ["C", 0.1667, 0.6667, 0.2405], ["C", 0.3333, 0.0, 0.2405], ["C", 0.1667, 0.1667, 0.2405], ["C", 0.3333, 0.5, 0.2405], ["C", 0.5, 0.8333, 0.2405], ["C", 0.5, 0.3333, 0.2405], ["C", 0.6667, 0.6667, 0.2405], ["C", 0.8333, 0.0, 0.2405], ["C", 0.6667, 0.1667, 0.2405], ["C", 0.8333, 0.5, 0.2405], ["C", 0.0, 0.8333, 0.2405], ["C", 0.0, 0.3333, 0.2405], ["H", 0.1667, 0.6667, 0.2645], ["H", 0.3333, 0.0, 0.2645], ["H", 0.1667, 0.1667, 0.2645], ["H", 0.3333, 0.5, 0.2645], ["H", 0.5, 0.8333, 0.2645], ["H", 0.5, 0.3333, 0.2645], ["H", 0.6667, 0.6667, 0.2645], ["H", 0.8333, 0.0, 0.2645], ["H", 0.6667, 0.1667, 0.2645], ["H", 0.8333, 0.5, 0.2645], ["H", 0.0, 0.8333, 0.2645], ["H", 0.0, 0.3333, 0.2645], ["O", 0.1825, 0.8628, 0.6525], ["O", 0.8214, 0.2978, 0.7002], ["O", 0.3314, 0.9837, 0.9171], ["O", 0.2476, 0.4425, 0.8075], ["O", 0.9897, 0.4638, 0.8064], ["Ca", 0.8347, 0.6389, 0.8584], ["Al", 0.5566, 0.1716, 0.8356], ["Al", 0.4261, 0.4842, 0.8264], ["O", 0.8283, 0.2034, 0.768], ["O", 0.5095, 0.1888, 0.6948], ["O", 0.3374, 0.3803, 0.8605], ["O", 0.5935, 0.1726, 0.9117], ["Al", 0.5003, 0.4181, 0.8837], ["Al", 0.6386, 0.7578, 0.8415], ["O", 0.8355, 0.7805, 0.6991], ["Ca", 0.3226, 0.62, 0.8877], ["O", 0.4473, 0.8848, 0.8023], ["Al", 0.0744, 0.743, 0.7389], ["O", 0.2157, 0.5908, 0.7122], ["O", 0.9222, 0.6852, 0.8082], ["O", 0.5262, 0.6615, 0.8084], ["O", 0.5901, 0.5665, 0.8533], ["O", 0.8509, 0.6688, 0.6519], ["Al", 0.6909, 0.8976, 0.9272], ["O", 0.0687, 0.7344, 0.6986], ["O", 0.4961, 0.7799, 0.8568], ["O", 0.1972, 0.7019, 0.9149], ["O", 0.3398, 0.181, 0.9637], ["O", 0.8521, 0.0347, 0.9105], ["O", 0.4844, 0.4995, 0.9644], ["Al", 0.1077, 0.7435, 0.8039], ["Al", 0.0004, 0.1565, 0.9415], ["Al", 0.5307, 0.3418, 0.6705], ["Al", 0.4889, 0.9278, 0.725], ["O", 0.6303, 0.4864, 0.6974], ["Al", 0.6498, 0.661, 0.6782], ["O", 0.4771, 0.7858, 0.7491], ["O", 0.8068, 0.6419, 0.9646], ["Al", 0.3702, 0.6114, 0.7285], ["O", 0.7085, 0.6486, 0.7555], ["O", 0.8891, 0.4066, 0.9086], ["Al", 0.3909, 0.1543, 0.7295], ["O", 0.6411, 0.3084, 0.9609], ["Al", 0.7781, 0.6478, 0.9275], ["Ca", 0.8621, 0.2355, 0.8739], ["O", 0.2691, 0.1647, 0.7592], ["Al", 0.9743, 0.3158, 0.6747], ["O", 0.4345, 0.0109, 0.8568], ["Al", 0.8182, 0.5886, 0.7761], ["O", 0.7394, 0.223, 0.8308], ["O", 0.7236, 0.9219, 0.8023], ["Al", 0.5299, 0.3054, 0.7823], ["Al", 0.8311, 0.1551, 0.7259], ["O", 0.1287, 0.3205, 0.6532], ["Al", 0.2661, 0.3266, 0.7779], ["O", 0.525, 0.334, 0.744], ["Al", 0.4627, 0.1392, 0.9437], ["Ca", 0.1469, 0.169, 0.6851], ["O", 0.4978, 0.8159, 0.9202], ["Al", 0.1393, 0.4988, 0.8264], ["O", 0.4817, 0.1427, 0.7998], ["O", 0.5288, 0.2785, 0.8617], ["O", 0.3561, 0.1862, 0.6523], ["O", 0.4763, 0.9939, 0.9636], ["Al", 0.4994, 0.6501, 0.9419], ["O", 0.0048, 0.1416, 0.8589], ["O", 0.3104, 0.6731, 0.6534], ["Al", 0.6642, 0.1647, 0.6775], ["Al", 0.5487, 0.8088, 0.7866], ["O", 0.01, 0.9786, 0.654], ["Al", 0.3954, 0.8456, 0.8398], ["O", 0.8101, 0.8366, 0.8587], ["O", 0.139, 0.2505, 0.9123], ["O", 0.1948, 0.9443, 0.8028], ["O", 0.6701, 0.3276, 0.6514], ["O", 0.8187, 0.1753, 0.6524], ["Al", 0.5526, 0.5095, 0.7325], ["O", 0.0734, 0.951, 0.8949], ["O", 0.0037, 0.0127, 0.9618], ["Al", 0.0195, 0.5683, 0.9265], ["O", 0.4254, 0.3635, 0.8], ["Al", 0.3133, 0.3287, 0.9364], ["O", 0.405, 0.5022, 0.9143], ["O", 0.6502, 0.8277, 0.9649], ["O", 0.0094, 0.8698, 0.7518], ["O", 0.7166, 0.4076, 0.7899], ["O", 0.9988, 0.4839, 0.6552], ["Al", 0.8328, 0.8246, 0.7368], ["Al", 0.1304, 0.8645, 0.9201], ["Al", 0.2233, 0.7055, 0.6833], ["O", 0.3614, 0.4605, 0.7479], ["O", 0.659, 0.7957, 0.6535], ["O", 0.9972, 0.2203, 0.7063], ["O", 0.0021, 0.509, 0.9629], ["Al", 0.8229, 0.3207, 0.7969], ["O", 0.1151, 0.4315, 0.8637], ["Al", 0.4354, 0.1251, 0.8881], ["O", 0.3501, 0.6761, 0.9633], ["Al", 0.7161, 0.3501, 0.9229], ["Ca", 0.8534, 0.5141, 0.6961], ["O", 0.6798, 0.7298, 0.9183], ["Al", 0.8623, 0.0622, 0.7814], ["Al", 0.9901, 0.8194, 0.6735], ["O", 0.9547, 0.6905, 0.9148], ["O", 0.404, 0.2581, 0.9107], ["O", 0.2453, 0.0495, 0.7039], ["Al", 0.1185, 0.0184, 0.7769], ["O", 0.1777, 0.8363, 0.9606], ["O", 0.5077, 0.0336, 0.6519], ["Al", 0.3519, 0.8284, 0.9399], ["O", 0.5197, 0.4919, 0.6517], ["O", 0.8264, 0.9833, 0.7446], ["Al", 0.3493, 0.019, 0.6751], ["O", 0.9188, 0.5798, 0.7466], ["Al", 0.942, 0.983, 0.88], ["Al", 0.3574, 0.9641, 0.7831], ["O", 0.1718, 0.3164, 0.9636], ["O", 0.5258, 0.637, 0.7085], ["O", 0.434, 0.0299, 0.7475], ["O", 0.6782, 0.4828, 0.9064], ["O", 0.052, 0.135, 0.7873], ["O", 0.1988, 0.7725, 0.768], ["O", 0.2081, 0.7003, 0.8325], ["Al", 0.158, 0.291, 0.8729], ["O", 0.6557, 0.0408, 0.7084], ["O", 0.3604, 0.8769, 0.6967], ["O", 0.8583, 0.1673, 0.9616]]}, "definitions": "The barrier for holes is the channel's valence edge less the insulator's, and that for electrons is the insulator's conduction edge less the channel's. By our own rule, the glass's valence edge passes over one filled level for every 20 anions, which in oxides usually puts it 0.2 to 0.7 eV under the highest, and with nitrogen can put it further. Its conduction edge passes over up to as many empty levels that are spread over fewer than ten atoms.", "run_times": ["r²SCAN and HSE06 on the channel's crystal (8 atoms): 8 s on 16 vCPUs (Intel Xeon).", "melt, quench and vibrations of the glass with PET-MAD, 6 runs (125 atoms): 3,064 to 3,245 s each on 4 vCPUs (AMD EPYC).", "r²SCAN relaxation of the glass in the DFT code, 6 runs (125 atoms): 121 to 544 s each on 16 vCPUs (AMD EPYC).", "levels of the glass in the DFT code, once with HSE06 and twice with dielectric-dependent PBE0, 6 runs (125 atoms): 179 to 250 s each on 16 vCPUs (AMD EPYC).", "melt and quench of the insulator on the channel with PET-MAD, 10 runs (295 atoms): 1,305 to 1,521 s each on 16 vCPUs (AMD EPYC).", "r²SCAN relaxation of the stack in the DFT code, 10 runs (391 atoms): 175 to 639 s each on 16 vCPUs (AMD EPYC, Intel Xeon)."]}